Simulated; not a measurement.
{"formula": "SrZr3N4", "space_group": "P6_3/mmc", "property": "plasma frequency and Fermi velocity", "method": {"name": "r²SCAN", "program": "The DFT code and BoltzTraP2 26.3.1", "known_error": "In our tests on 28 metals, its plasma frequencies missed the measured ones by 13% in the median and were mostly too high, most of all in the magnets Fe and FeSn, at 1.7 and 2.6 times the measured."}, "notes": ["The sums over the Fermi surface are at 300 K, without spin–orbit coupling. The plasma frequency is Drude's, unscreened. All electrons are taken to have one mean free path λ, which isn't calculated. Correlations that make electrons heavier are left out."], "caution": "Some of these results are doubtful; see the notes after them.", "values": {"plasma_frequency_eV": 4.32, "rms_fermi_velocity_1e5_m_per_s": 6.45, "resistivity_times_mean_free_path_1e-16_ohm_m2": 17.8, "lowest_plasma_frequency_eV": 3.57, "highest_plasma_frequency_eV": 4.66, "resistivity_times_mean_free_path_along_best_axis_1e-16_ohm_m2": 15.1, "resistivity_times_mean_free_path_along_worst_axis_1e-16_ohm_m2": 27.1}, "structure": {"cell": {"a": 3.293, "c": 22.457}, "sites": [["Sr", "2c", "1/3", "2/3", 0.25], ["Zr", "2a", 0, 0, 0], ["Zr", "4f", "1/3", "2/3", 0.6184], ["N", "4e", 0, 0, 0.1702], ["N", "4f", "1/3", "2/3", 0.0589]], "relaxed_in": "r²SCAN", "starting_structure": "a calculated one from the Alexandria database"}, "ground_state": {"method": "r²SCAN", "program": "dft", "energy_above_hull_meV_per_atom": 7, "magnetic_order": "none"}, "notes_on_the_results": {"notes": ["The plasma frequency is 4.66 eV in the ab plane and 3.57 along c, with a root mean square of 4.32. On their own k-mesh, these sums have 0.23 states per eV and atom at the Fermi level.", "The resistivity times λ is 15.1 × 10⁻¹⁶ Ω m² in the ab plane and 27.1 along c, with a harmonic mean of 17.8.", "These figures aren't quite converged: between the two densest k-meshes that were used, the lowest, the middle and the highest plasma frequency differ by 0.38, 0.03 and 0.03 eV, and their root mean square by 2%.", "A check of the slopes at some points suggests that the interpolation makes the plasma frequency about 5% too low."]}, "run_times": {"this_property": ["r²SCAN single point with band energies, 21 runs (16 atoms, 288 k-points): from 6 s (bands at 48 k-points) to 2.4 min (bands at 1,400 k-points) on 16 vCPUs, summing to 15 min.", "BoltzTraP2, band interpolation and Boltzmann transport, 5 runs (16 atoms, 6 bands): from 7 s (48 irreducible k-points) to 28 s (1,400 irreducible k-points) on 4 vCPUs (AMD EPYC), summing to 63 s.", "BoltzTraP2, band interpolation and Boltzmann transport, 2 runs (16 atoms, 6 bands): 1.9 min (3,829 irreducible k-points) and 12 min (9,747 irreducible k-points) on 32 vCPUs (AMD EPYC).", "Together these used 12 vCPU-hours."]}}